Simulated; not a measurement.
{"formula": "BaTeS3", "space_group": "Pnma", "property": "point defect", "of": {"defect": "Co on Te's site"}, "method": {"name": "r²SCAN+rVV10 supercell at one k-point, searched from several starting structures in PBEsol, corrected for its size, and set against HSE06's band edges", "program": "VASP 6.6.1, with our DFT code for the band edges and the permittivity, and pydefect 0.10.1 for the correction", "known_error": "Twenty-nine levels of Ti to Cu, nearly all in tetrahedral semiconductors, were 0.2 eV from measured ones on average, but both in gaps of over 3.5 eV were 0.8 too high; formation energies were 0.5 eV off for Schottky and Frenkel pairs, nearly all in halides, and a like calculation of neutral oxygen vacancies was 0.8 eV off."}, "notes": ["Charges from +3 to −3 were calculated, in a supercell of 60 atoms whose images lie 10.2 Å apart. There, at one mean-value k-point, away from Γ, VASP relaxed 45 defect structures with PBEsol, and then, with r²SCAN+rVV10, the best at each charge that the defect held. A relaxation stops, often at its first step in the second functional, once it is predicted to gain under 4 meV more in the first or 8 meV in the second, and that gain is counted. One that runs out of steps may have up to 50 meV left. The size correction (after Kumagai and Oba) uses a static permittivity of 11.0 to 17.4 by axis.", "The remaining notes are on the crystal's structure and ground state.", "The gap in r²SCAN+rVV10 is typically 20 to 30% too narrow, by our tests."], "caution": "Some of these results are doubtful; see the notes after them.", "structure": {"cell": {"a": 7.435, "b": 6.912, "c": 10.981}, "sites": [["Ba", "4c", 0.245, 0.25, 0.0869], ["Te", "4c", 0.4767, 0.25, 0.7552], ["S", "4c", 0.1309, 0.25, 0.5556], ["S", "8d", 0.1232, 0.514, 0.8416]], "relaxed_in": "r²SCAN+rVV10", "starting_structure": "a calculated one from the Materials Project"}, "values": {"host_band_gap_eV": 2.68, "stable_charges": [3, 2, 1, 0, -1, -2], "transition_levels": [{"charges": "+3/+2", "above_valence_band_eV": 0.22, "below_conduction_band_eV": 2.46}, {"charges": "+2/+1", "above_valence_band_eV": 0.68, "below_conduction_band_eV": 2.0}, {"charges": "+1/0", "above_valence_band_eV": 0.79, "below_conduction_band_eV": 1.89}, {"charges": "0/-1", "above_valence_band_eV": 1.18, "below_conduction_band_eV": 1.5}, {"charges": "-1/-2", "above_valence_band_eV": 1.71, "below_conduction_band_eV": 0.97}], "formation_energy_with_fermi_level_at_valence_band_top_eV": {"+3": 0.14, "+2": 0.36, "+1": 1.04, "0": 1.83, "-1": 3.01, "-2": 4.72, "-3": 7.59}, "formation_energy_with_fermi_level_in_mid_gap_eV": 1.67, "growth_for_these_energies": {"favours_the_defect": "most", "chemical_potentials_from_elements_at_0_K_eV": {"Co": -0.96, "Te": 0.0}, "in_equilibrium_with": ["solid BaS from the Materials Project", "solid CoS₂ from the Materials Project"]}, "unpaired_electrons": {"+3": 0, "+2": 1, "+1": null, "0": 1, "-1": null, "-2": 3}, "capture_of_a_carrier": {"charge_before": 0, "captures": "electron", "zero_phonon_line_eV": 1.5, "relaxation_energy_eV": 0.59, "mean_phonon_energy_meV": 30, "huang_rhys_factor": null, "classical_barrier_to_nonradiative_capture_eV": 0.35, "emission_peak_if_radiative_eV": 0.91, "emission_width_at_300_K_eV": 0.43}}, "ground_state": {"method": "r²SCAN+rVV10", "program": "our DFT code", "energy_above_hull_meV_per_atom": 0, "magnetic_order": "none"}, "notes_on_the_results": {"notes": ["Aligned by the mean electrostatic potential, HSE06's valence-band top lies 0.33 eV below r²SCAN+rVV10's, and its conduction-band bottom 0.25 eV above r²SCAN+rVV10's, whose gap is 2.11 eV with the supercell's settings. These values leave out spin–orbit coupling, which narrows the ground state's gap by 0.03 eV. Unless it is said below, a deep level stays put while those edges move, so its depth changes by that edge's shift.", "At a charge of −1, with two unpaired electrons and 91% of the atoms' spin on one Co, it has 4 S at 2.16 to 2.35 Å, where Te had 3 S at 2.38 Å, and lies 0.4 Å off the site, and one S atom has moved 0.9 Å towards the defect's site. At a charge of −2, with three unpaired electrons and 86% of the atoms' spin on one Co, it has 4 S at 2.26 to 2.37 Å, where Te had 3 S at 2.38 Å, and lies 0.5 Å off the site, and one S atom has moved 1.0 Å towards the defect's site. At a charge of 0, with one unpaired electron and 90% of the atoms' spin on one Co, it has 4 S at 2.10 to 2.31 Å, where Te had 3 S at 2.38 Å, and lies 0.3 Å off the site, and one S atom has moved 1.0 Å towards the defect's site. At a charge of +1, with two unpaired electrons and 84% of the atoms' spin on one Co, it has 5 S at 2.23 to 2.37 Å, where Te had 3 S at 2.38 Å, and lies 0.8 Å off the site, and one S atom has moved 1.6 Å off its site, and two S have formed a bond of 2.05 Å. At a charge of +2, with one unpaired electron and 86% of the atoms' spin on one Co, it has 5 S at 2.13 to 2.49 Å, where Te had 3 S at 2.38 Å (of which 1 S is now 3.02 Å away), and lies 1.3 Å off the site, and one S atom has moved 1.5 Å towards the defect's site, and two S have formed a bond of 2.04 Å.", "At a charge of 0 the defect can capture an electron from the conduction-band bottom, which frees 1.50 eV. The atoms then move, by 12.8 amu^½ Å in mass-weighted distance, and give 0.59 eV to phonons, so the emission peaks at 0.91 eV. Of that relaxation, 0.14 eV is the correction for the cell's size, mostly for the ions' polarisation beyond it. The motion and its forces are only those within the cell. By the forces that set off that motion, the phonons' mean energy is 30 meV, and so the Huang–Rhys factor is 20. That makes the band 0.32 eV wide at half its height in the cold, and 0.43 eV at 300 K. The two states' parabolas cross 0.35 eV up, which is the classical barrier to capture without light. Any error in HSE06's gap passes into these energies. Stiff modes rule the phonons' mean energy, and far softer ones the atoms' motion, so that Huang–Rhys factor can't be trusted. This isn't the light of a transition within Co's own d or f shells, which wasn't calculated. The electron is taken from its band's edge, though by this method it first traps itself in this crystal, by 0.16 eV, which would lower the zero-phonon line by as much. In our tests in GaN, this method's emission peaks were 0.15 to 0.9 eV too low.", "At a charge of +3 at least one starting structure didn't settle, or rearranged the whole cell, and is left out. Where Co has a partly filled d or f shell, its levels are less sure, since r²SCAN misplaces such a shell. The spin isn't settled, since with no unpaired electrons the charge of +1 lies only about 0.09 eV higher than with two; and with four unpaired electrons the charge of −1 lies only about 0.01 eV higher than with two. That near the valence-band top, and at so high a charge, (+3/+2) may not lie in the gap at all, given the error of the correction for the cell's size.", "With the Fermi level less than 0.32 eV below the conduction-band bottom its energy is below zero, so it would form until it had pushed the Fermi level back.", "The level (+3/+2) lies inside r²SCAN's own valence band, and would leave the gap if it moved with that edge to HSE06's. The charge +1 is stable by only 0.06 eV, which is within this method's error, so it may not be stable at all. Its structure at a charge of +3 isn't described here, and may differ by bonds that are broken or made. Only the nearest neighbours are listed, so longer bonds may be left out. HSE06 often makes so wide a gap too narrow, by a few tenths of an eV or, in the widest, by over 2 eV, so levels may lie further from one edge or both than is given, and one just inside the true gap may be missed. The edges' error also passes into the formation energies of charged states, and of those with a shallow or localised carrier."]}, "run_times": {"this_property": ["Our DFT code, r²SCAN single point, 2 runs (20 atoms): 11 s (24 k-points) and 19 s (72 k-points) on 4 vCPUs (AMD EPYC).", "Our DFT code, r²SCAN single point with band energies, 2 runs (20 atoms, 24 k-points): 7 s (bands at 16 k-points) and 10 s (bands at 44 k-points) on 16 vCPUs (AMD EPYC).", "Our DFT code, r²SCAN single point with band energies (20 atoms, 24 k-points, bands at 14 k-points): 16 s on 4 vCPUs (AMD EPYC).", "Our DFT code, HSE06 single point with band energies (20 atoms, 24 k-points, bands at 3 k-points): 2.4 min on 32 vCPUs (AMD EPYC).", "Our DFT code, r²SCAN single point with band energies (20 atoms, 54 k-points, bands at 4 k-points): 27 s on 4 vCPUs (AMD EPYC).", "Our DFT code, r²SCAN DFPT Γ-point phonons, permittivity and Born charges with their ground state (20 atoms, 36 k-points, 75-point k-mesh for the density and further k-points of its own for the field's response): 2.1 min on 16 vCPUs (AMD EPYC).", "Our DFT code, r²SCAN DFPT Γ-point phonons with their ground state (20 atoms, 96 k-points): 2.2 min on 16 vCPUs (AMD EPYC).", "pydefect, finite-size charge corrections, 54 runs: 2 to 4 s each on 4 vCPUs, summing to 2.4 min.", "Its runs, timed or not, include those on the perfect crystal, and any on an element, but not those behind its hull of competing phases."]}}